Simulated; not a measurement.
{"about": "The threshold displacement energy is the least kinetic energy that one atom of a crystal has to be given for a defect to be left behind. It decides which ions and electrons damage the crystal in plasma etching, ion implantation and electron microscopy, and it depends strongly on the direction of the kick.", "case": "W, bonded to 6 S, in WS2 (2H structure), kicked in one direction (random direction 5, along [0.69 0.31 −1 −0.51], 31° from pointing at a bonded neighbour)", "series": ["Displacing W, bonded to 6 S, in WS2 (2H structure), as the kick's direction (indexed in hexagonal axes) changes", "Displacing an atom A, bonded to 6 X, in crystals AX2 of the 2H structure, with the kick's direction fixed (random direction 5, along [0.69 0.31 −1 −0.51], 31° from pointing at a bonded neighbour), as the crystal changes"], "method": "Born–Oppenheimer molecular dynamics in r²SCAN, in VASP (plane waves to 300 eV, the PAW files W_sv, S, the Γ point alone, no spin, and Gaussian smearing of 0.1 eV), in a cell of 150 atoms at the lattice constants of r²SCAN+rVV10. One atom of the relaxed crystal is given the kick, and our own velocity Verlet integrator moves the atoms on VASP's forces. Friction on the half of the atoms that lie farthest from the kick stands in for the rest of the crystal. A trajectory ends once every atom is back on a site of its own element, though not necessarily its first one, or once the damage has stopped changing. What is left is then relaxed, and counts as damage if an atom is still out of place and the cell lies over 0.5 eV above the perfect one. The kick is raised in strides of 20%, or more while no atom gets far, and the first stride that leaves damage is halved. Where an atom first went over 1.8 bonds and came back, at under two thirds of the threshold, the kicks 9.5% on either side are tried too. This is the bulk crystal, in which the next layer stops an atom that would leave a monolayer.", "limits": "The nuclei are classical and start at rest, with no thermal or zero-point motion, which would blur the threshold. The electrons stay in their lowest state without spin, so excited states and doping play no part. The cell as a whole is neutral, though a vacancy and an interstitial in it can take opposite charges. Damage counts as lasting if it's still there at the end, however small the barrier to its healing, so much of it may not survive at room temperature. A stronger kick doesn't always leave more damage, and a narrow window of damage can be missed between the kicks that were tried, or below them.", "tests_of_the_method": "The cell's size, the friction and the rules for ending a trajectory were tested without DFT, on 180 thresholds in eight classical models of Si, diamond, SiC, GaN, CdTe, quartz and MgO, against longer runs in cells of about 4,000 atoms with no friction, and with the damage relaxed in both. Of the thresholds for any damage, 60% were the same and 86% within 20%, but 8% differed by over a factor of 1.5, and those for a vacancy and an interstitial did about as well. In the same models a search in steps of 9.5% found a lower window of damage in a tenth of the cases, a median 30% lower. The PAW files' errors at short range are from two free atoms' energy in r²SCAN, in VASP at 400 eV, less that with all electrons, in PySCF. Of 24 relaxed vacancy–interstitial pairs that were drawn at random (in Al2O3, AlN, GaAs, Ge, MgO, Si3N4, SiC, SiGe, SiO2), and run for 0.5 ps at about 250 K, 24 lasted. ", "lab_check": "In crystals of this sort these thresholds haven't been checked against measurements. In oxides, the same method's least thresholds for O came out 60% and 72% under two measured ones.", "crystal_in_r²SCAN": {"name": "WS2 (2H structure)", "axes_in_which_directions_are_indexed_Å": {"a": [3.173, 0.0, 0.0], "b": [-1.587, 2.748, 0.0], "c": [0.0, 0.0, 12.453]}, "volume_per_atom_Å³": 18.1, "masses_Da": {"W": 183.84, "S": 32.06}, "shortest_distance_between_the_supercell's_images_Å": 15.0, "the_struck_atom's_bonds_Å": {"S": [2.41, 2.41, 2.41, 2.41, 2.41, 2.41]}, "note": "The cell, and so its axes and volume, are r²SCAN+rVV10's.", "the_struck_atom's_Bader_charge": 1.36, "mean_Bader_charges": {"W": 1.37, "S": -0.68}}, "direction": {"name": "random direction 5, along [0.69 0.31 −1 −0.51], 31° from pointing at a bonded neighbour", "unit_vector": [0.409, 0.447, -0.796], "atoms_near_its_line": [{"element": "S", "ahead_Å": 0.19, "aside_Å": 2.4}, {"element": "S", "ahead_Å": 1.48, "aside_Å": 1.9}, {"element": "S", "ahead_Å": 2.06, "aside_Å": 1.24}, {"element": "S", "ahead_Å": 3.36, "aside_Å": 2.14}]}, "threshold_displacement_energy_in_r²SCAN": {"for_any_lasting_damage": {"eV": 16.4, "between_eV": [15.7, 17.2]}, "for_a_vacancy_and_an_interstitial": {"eV": 16.4, "between_eV": [15.7, 17.2]}, "about": "Each is the middle of the two kicks that it lies between. The second needs an empty site: one that is left over when as many sites as possible are each given an atom of their own, within 0.8 of their shortest bond, or 0.65 for an atom of another element that has a nearer site. The second is usually sought up to three times the first, or 153 eV. The first also counts switched bonds and swapped atoms, if they cost over 0.5 eV. Either counts damage among any of the crystal's elements, and not only the struck one."}, "kicks_tried_in_r²SCAN": [{"kick_eV": 6.91, "outcome": "no damage: the crystal healed", "farthest_move_of_the_struck_atom_Å": 0.9, "most_kinetic_energy_of_another_atom_eV": 1.1, "fs": 56, "steps": 14, "drift_in_energy_as_percent_of_the_kick": 0.5}, {"kick_eV": 11.9, "outcome": "no damage: the crystal healed", "farthest_move_of_the_struck_atom_Å": 1.77, "most_kinetic_energy_of_another_atom_eV": 2.3, "fs": 307, "steps": 67, "drift_in_energy_as_percent_of_the_kick": 1.0}, {"kick_eV": 14.3, "outcome": "no damage: the crystal healed", "farthest_move_of_the_struck_atom_Å": 2.16, "most_kinetic_energy_of_another_atom_eV": 2.5, "fs": 361, "steps": 79, "drift_in_energy_as_percent_of_the_kick": -1.2}, {"kick_eV": 15.7, "outcome": "no damage: the crystal healed", "farthest_move_of_the_struck_atom_Å": 2.52, "most_kinetic_energy_of_another_atom_eV": 3.8, "fs": 455, "steps": 102, "drift_in_energy_as_percent_of_the_kick": -2.0}, {"kick_eV": 17.2, "outcome": "damage (empty sites: 1 W; atoms between sites or sharing one: 1 W)", "farthest_move_of_the_struck_atom_Å": 3.27, "most_kinetic_energy_of_another_atom_eV": 3.1, "stored_energy_eV": 9.53, "fs": 1265, "steps": 249, "drift_in_energy_as_percent_of_the_kick": -2.3}], "course_of_the_weakest_damaging_kick_in_r²SCAN": {"kick_eV": 17.2, "columns": ["fs", "the struck atom's distance from its site, Å", "its kinetic energy, eV", "the cell's potential energy, eV"], "rows": [[10.66, 0.44, 14.44, 2.56], [13.55, 0.55, 12.96, 3.67], [19.87, 0.77, 9.65, 5.21], [28.96, 1.03, 6.59, 6.07], [43.37, 1.38, 5.1, 9.17], [62.43, 1.8, 4.38, 10.61], [96.65, 2.39, 1.2, 12.47], [141.95, 2.76, 0.59, 13.91], [210.62, 3.05, 0.04, 13.85], [312.8, 3.25, 0.09, 12.91], [469.61, 3.09, 0.07, 12.3], [707.58, 3.16, 0.07, 12.07], [1057.87, 2.94, 0.19, 11.26]], "highest_potential_energy": {"eV": 14.42, "as_percent_of_the_kick": 84, "fs": 231.9, "the_struck_atom's_distance_from_its_site_Å": 3.07}, "most_kinetic_energy_of_another_atom": {"element": "S", "eV": 3.08, "fs": 29.0}, "closest_approaches_Å": {"S–S": 2.34, "S–W": 1.97, "W–W": 2.35}, "error_of_the_PAW_files_for_two_free_atoms_that_close_as_percent_of_the_kick": {"S–W": 0.0, "W–W": 0.4}}, "what_it_leaves_in_r²SCAN": {"kick_eV": 17.2, "the_struck_atom_ends": "between sites, 3.0 Å from its start", "empty_sites": [{"element": "W", "from_the_struck_atom's_site_Å": 0.0}], "atoms_out_of_place": 1, "those_atoms": [{"atom": "the struck W (number 0)", "moved_Å": 3.0, "nearest_site": "S", "from_that_site_Å": 1.71, "from_the_nearest_empty_site_or_its_periodic_image_Å": 3.0, "neighbours_Å": [["S", 2.13], ["S", 2.28], ["S", 2.29], ["S", 2.67], ["W", 2.68], ["S", 3.04], ["W", 3.15], ["S", 3.21]]}], "atoms_that_took_a_like_atom's_site": 0, "stored_energy_eV": 9.53, "stored_as_percent_of_the_kick": 55}, "energies_by_method": {"about": "Single points in VASP, without spin, on the r²SCAN structures from the kick of 17.2 eV, each less the perfect cell's energy in the same method. They show how far the methods agree on the energies behind the threshold, and aren't thresholds themselves.", "potential_energy_of_its_highest_frame": {"r²SCAN": {"eV": 14.42}, "PBEsol": {"eV": 13.6, "percent_over_r²SCAN": -5.7}, "RPBE": {"eV": 14.11, "percent_over_r²SCAN": -2.1}, "HSE06": {"eV": 15.06, "percent_over_r²SCAN": 4.4}, "with_other_settings": {"r²SCAN on four k-points": {"eV": 14.44, "percent_over_r²SCAN": 0.2}}, "the_methods_agree_on_its_sign": true}, "energy_stored_in_the_relaxed_damage": {"r²SCAN": {"eV": 9.53}, "PBEsol": {"eV": 9.24, "percent_over_r²SCAN": -3.1}, "RPBE": {"eV": 9.38, "percent_over_r²SCAN": -1.5}, "HSE06": {"eV": 10.24, "percent_over_r²SCAN": 7.5}, "with_other_settings": {"r²SCAN on four k-points": {"eV": 9.57, "percent_over_r²SCAN": 0.4}}, "the_methods_agree_on_its_sign": true}, "spin": "In r²SCAN, a start from parallel moments on the atoms around the damage finds no lower state with spin."}, "projectiles_from_r²SCAN's_threshold_for_any_damage": {"about": "The least energy with which each could hand a free atom of this element 16.4 eV, in one head-on collision. These aren't a real ion's thresholds: it loses energy on its way in and pushes on several atoms at once, but in a compound can hand on more by way of another element's atom.", "ions_eV": {"H": 756.0, "He": 197.0, "B": 78.2, "F": 48.3, "Ar": 28.0, "As": 19.9, "Xe": 16.9}, "electron_keV": 779.0}, "structures": {"about": "Lengths are in Å, positions are Cartesian, and atoms are counted from 0.", "primitive_cell": {"symbols": ["W", "W", "S", "S", "S", "S"], "cell": [[3.1731, 0.0, 0.0], [-1.5865, 2.748, 0.0], [0.0, 0.0, 12.4532]], "positions": [[0.0, 1.832, 3.1133], [1.5865, 0.916, 9.3399], [0.0, 1.832, 7.7764], [1.5865, 0.916, 4.6768], [1.5865, 0.916, 1.5498], [0.0, 1.832, 10.9034]]}, "struck_atom_of_the_primitive_cell": 0, "supercell_in_primitive_vectors": [[3, 2, -1], [2, 3, 1], [5, 0, 0]], "struck_atom_of_the_supercell": {"number": 0, "starts_at": [0.0, 1.832, 3.114]}, "supercell_after_the_kick_of_17.2_eV": {"symbols": ["W", "W", "S", "S", "S", "S", "W", "W", "S", "S", "S", "S", "W", "W", "S", "S", "S", "S", "W", "W", "S", "S", "S", "S", "W", "W", "S", "S", "S", "S", "W", "W", "S", "S", "S", "S", "W", "W", "S", "S", "S", "S", "W", "W", "S", "S", "S", "S", "W", "W", "S", "S", "S", "S", "W", "W", "S", "S", "S", "S", "W", "W", "S", "S", "S", "S", "W", "W", "S", "S", "S", "S", "W", "W", "S", "S", "S", "S", "W", "W", "S", "S", "S", "S", "W", "W", "S", "S", "S", "S", "W", "W", "S", "S", "S", "S", "W", "W", "S", "S", "S", "S", "W", "W", "S", "S", "S", "S", "W", "W", "S", "S", "S", "S", "W", "W", "S", "S", "S", "S", "W", "W", "S", "S", "S", "S", "W", "W", "S", "S", "S", "S", "W", "W", "S", "S", "S", "S", "W", "W", "S", "S", "S", "S", "W", "W", "S", "S", "S", "S"], "cell": [[6.3462, 5.4959, -12.4532], [1.5865, 8.2439, 12.4532], [15.8654, 0.0, 0.0]], "positions": [[1.43, 3.1, 0.8], [1.58, 0.92, 9.33], [-0.01, 1.83, 7.77], [1.56, 1.02, 4.42], [1.8, 0.91, 1.3], [0.01, 1.83, 10.9], [3.3, 1.85, 3.0], [4.76, 0.91, 9.33], [3.17, 1.83, 7.77], [4.77, 0.93, 4.67], [4.89, 0.9, 1.51], [3.17, 1.83, 10.89], [1.65, 4.52, 3.06], [3.17, 3.66, 9.33], [1.58, 4.57, 7.77], [3.2, 3.65, 4.6], [3.57, 3.67, 1.37], [1.59, 4.58, 10.89], [6.38, 1.84, 3.14], [7.93, 0.91, 9.35], [6.35, 1.83, 7.78], [7.93, 0.91, 4.72], [7.96, 0.93, 1.58], [6.33, 1.83, 10.9], [4.83, 4.64, 3.13], [6.35, 3.66, 9.34], [4.76, 4.57, 7.77], [6.36, 3.69, 4.72], [6.44, 3.7, 1.6], [4.75, 4.58, 10.89], [3.19, 7.34, 3.11], [4.76, 6.41, 9.33], [3.17, 7.32, 7.77], [4.76, 6.45, 4.7], [4.82, 6.48, 1.57], [3.17, 7.32, 10.89], [9.5, 1.85, 3.17], [11.1, 0.91, 9.4], [9.54, 1.82, 7.82], [11.06, 0.91, 4.72], [11.06, 0.92, 1.6], [9.5, 1.83, 10.94], [7.96, 4.62, 3.18], [9.52, 3.66, 9.36], [7.94, 4.57, 7.79], [9.52, 3.68, 4.75], [9.51, 3.69, 1.62], [7.92, 4.58, 10.91], [6.37, 7.38, 3.16], [7.94, 6.41, 9.34], [6.35, 7.32, 7.77], [7.94, 6.47, 4.73], [7.95, 6.45, 1.61], [6.35, 7.32, 10.89], [4.74, 10.08, 3.14], [6.36, 9.15, 9.33], [4.77, 10.08, 7.78], [6.36, 9.22, 4.7], [6.36, 9.2, 1.58], [4.77, 10.06, 10.89], [12.64, 1.82, 3.16], [14.28, 0.92, 9.35], [12.67, 1.82, 7.81], [14.2, 0.92, 4.69], [14.17, 0.86, 1.59], [12.71, 1.83, 10.93], [11.08, 4.61, 3.18], [12.69, 3.66, 9.36], [11.1, 4.56, 7.8], [12.7, 3.67, 4.7], [12.55, 3.66, 1.59], [11.11, 4.58, 10.92], [9.52, 7.38, 3.16], [11.11, 6.41, 9.35], [9.53, 7.32, 7.78], [11.11, 6.46, 4.72], [11.08, 6.44, 1.6], [9.52, 7.33, 10.9], [7.93, 10.14, 3.13], [9.53, 9.16, 9.33], [7.94, 10.08, 7.77], [9.52, 9.23, 4.7], [9.51, 9.19, 1.58], [7.94, 10.08, 10.89], [6.25, 12.88, 3.15], [7.94, 11.91, 9.33], [6.34, 12.83, 7.78], [7.96, 12.02, 4.66], [7.9, 11.99, 1.58], [6.37, 12.82, 10.9], [14.2, 4.62, 3.08], [15.86, 3.66, 9.34], [14.27, 4.57, 7.78], [15.91, 3.62, 4.43], [15.26, 3.47, 1.32], [14.29, 4.58, 10.91], [12.69, 7.36, 3.13], [14.28, 6.4, 9.34], [12.69, 7.32, 7.78], [14.29, 6.42, 4.67], [14.24, 6.45, 1.54], [12.69, 7.33, 10.9], [11.11, 10.1, 3.11], [12.69, 9.16, 9.33], [11.11, 10.07, 7.77], [12.69, 9.19, 4.68], [12.69, 9.18, 1.56], [11.11, 10.08, 10.89], [9.55, 12.9, 3.09], [11.1, 11.91, 9.33], [9.52, 12.83, 7.77], [11.1, 11.96, 4.64], [11.13, 11.92, 1.54], [9.52, 12.82, 10.89], [15.86, 7.32, 3.09], [17.45, 6.41, 9.33], [15.86, 7.32, 7.77], [17.45, 6.41, 4.64], [17.47, 6.4, 1.55], [15.86, 7.32, 10.9], [14.28, 10.09, 3.11], [15.86, 9.15, 9.34], [14.28, 10.07, 7.77], [15.86, 9.14, 4.66], [15.87, 9.17, 1.55], [14.27, 10.07, 10.9], [12.72, 12.85, 3.1], [14.27, 11.9, 9.34], [12.69, 12.82, 7.77], [14.27, 11.91, 4.68], [14.3, 11.91, 1.55], [12.68, 12.82, 10.89], [17.44, 10.08, 3.12], [19.05, 9.15, 9.33], [17.45, 10.07, 7.78], [19.02, 9.15, 4.68], [19.04, 9.17, 1.56], [17.46, 10.04, 10.9], [15.86, 12.83, 3.14], [17.44, 11.89, 9.36], [15.87, 12.82, 7.79], [17.43, 11.89, 4.7], [17.44, 11.91, 1.57], [15.84, 12.82, 10.9], [19.0, 12.82, 3.15], [20.64, 11.9, 9.35], [19.03, 12.83, 7.83], [20.58, 11.89, 4.71], [20.58, 11.9, 1.59], [19.03, 12.74, 10.97]]}}, "run_times": ["r²SCAN+rVV10 relaxation of the crystal's own cell in VASP (6 atoms): 355 s on 16 vCPUs (AMD EPYC).", "r²SCAN relaxation in VASP (150 atoms): 372 s on 32 vCPUs (AMD EPYC).", "a leg of a r²SCAN trajectory in VASP, 6 runs (150 atoms): 531 to 7,266 s each on 32 vCPUs (AMD EPYC, Intel Xeon).", "r²SCAN relaxation after a trajectory, in VASP (150 atoms): 1,090 s on 32 vCPUs (AMD EPYC).", "single points in VASP (r²SCAN, PBEsol, RPBE), 3 runs (150 atoms): 214 to 243 s each on 32 vCPUs (AMD EPYC, Intel Xeon).", "single point in VASP (r²SCAN), 4 runs (150 atoms): 233 to 930 s each on 32 vCPUs (AMD EPYC, Intel Xeon).", "single points in VASP (r²SCAN, HSE06), 3 runs (150 atoms): 2,905 to 3,219 s each on 32 vCPUs (AMD EPYC, Intel Xeon).", "r²SCAN single point in VASP, with Bader's charges by critic2 (150 atoms): 208 s on 32 vCPUs (Intel Xeon)."]}